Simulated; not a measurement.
{"material": "amorphous SiO₂/largely crystalline HfO₂ with an oxide layer of 75% Zr and 25% Ta", "family": "dipole layers between amorphous silica and largely crystalline hafnia", "design": {"dopant": "Zr", "codopant": "Ta", "share": 25}, "added_cations_1e14_per_cm2": {"Ta": 1.81, "Zr": 5.44}, "method": "Learned potentials made this structure. NEP89 quenched the two films, and PET-MAD relaxed them, and then, with every mass set to 25 u, melted the middle of the stack at 5000 K, held it at 3200 K for 4.5 ps, cooled it to 1400 K in 9 ps and then to 100 K, and relaxed it. r²SCAN at 500 eV (PAW, Γ point, dipole correction) then relaxed it for up to 12 steps, towards 0.12 eV/Å. Atoms tagged 0 stayed where the potentials put them, and those tagged 2 moved as one body. The undoped stacks' and crystalline oxides' values were calculated beforehand in the DFT code, with the same PAW files. A threshold shift is the vacuum step of a blank, which is the same stack with a layer of HfO₂, less this stack's.", "check_against_measurements": "This method missed its check: for six elements, differences between mean shifts were 0.32 V off, where 0.25 was allowed and predicting no change gives 0.44. That supports a large change's direction, and not its size. The other quantities are unchecked. No measured shift was compared for Zr.", "limits": "There is no silicon channel, gate metal or fixed charge, and the layer was put at the interface by hand. The potentials have no explicit long-range electrostatics. PET-MAD's energies favour large dipoles more than r²SCAN's do, so it probably exaggerates differences between layers. The slab's free faces can set its gap. The melt's height is fixed by an assumed volume for each oxide, which the added thickness mostly repeats.", "note": "This is one small glass. Its step scatters from glass to glass by 0.6 to 1.2 V, depending on the layer, so only the mean of many is a prediction. A state's shares are as the DFT code divides it among the atoms, and another division would give other shares.", "zero_of_the_shifts": "The blank only adds HfO₂ to HfO₂, which should shift nothing, yet its vacuum step lies 0.26 ± 0.05 V from that of the stack with no layer, for an unknown cause. So the zero of these shifts is unsure by about that much, and those from the blank were mostly more negative than the measured ones. This layer's mean shift is negative from the blank and positive from the stack with no layer, so the calculation doesn't show which way it moves a threshold.", "threshold_shift_of_all_cells_V": {"mean": -0.126, "standard_error": 0.059, "cells": 127, "mean_from_the_stack_with_no_layer": 0.139}, "r2SCAN": {"vacuum_step_hafnia_less_silica_eV": -1.86, "slab_gap_eV": 4.23, "highest_filled_state_shares": {"Si": 0.03, "O": 0.96, "Hf": 0.0, "Ta": 0.01, "Zr": 0.0}, "lowest_empty_state_shares": {"Si": 0.01, "O": 0.35, "Hf": 0.08, "Ta": 0.08, "Zr": 0.49}, "threshold_shift_V": 0.019, "largest_force_left_eV_per_angstrom": 0.113, "dopants": {"Ta": {"effective_coordination_number": 4.39, "oxygen_bond_angstrom": 1.89, "share_of_its_oxygens_on_Si": 0.33, "share_of_its_oxygens_on_Hf": 0.22}, "Zr": {"effective_coordination_number": 5.13, "oxygen_bond_angstrom": 2.062, "share_of_its_oxygens_on_Si": 0.31, "share_of_its_oxygens_on_Hf": 0.54}}, "Si_O_Si_bridges": 41, "oxygens_on_one_Si": 14, "O_O_bonds": 0}, "structure_from_the_learned_potentials": {"cell_angstrom": [10.5, 10.5, 30.0], "elements": "Si O O O O Si Si O O O Si O Si O O Si Si O Si Si O O O O O O O Si O O Si O O O O O O O Si O Si Si O O Si O Si O O O O Si O O O O Si O O O Si O O Si O O Si O O Si Si Si O O O O Hf O O Hf Hf O O O O O Hf O O O O O Hf O O O Hf O O O O O O Hf O O Hf Hf Hf O O O O O Hf O O Hf Hf Hf O O Hf O O Hf O O O O Hf Hf O O Hf O Hf O Hf Hf O Hf Hf O O O Ta O O O Zr O O O Zr Zr Zr O Zr Ta O O O O O O Zr O O", "tags": "1111101001001000110101010100110100111100100110101001001000011110010110111121112112111211121211222122111121221212211111122222212121221122221222221111111111111111111111111", "positions_angstrom": [[6.541, 4.996, 11.34], [6.656, 6.605, 11.015], [2.321, 8.162, 10.933], [8.766, 10.412, 12.637], [5.122, 4.706, 12.017], [1.683, 9.349, 6.22], [9.15, 6.997, 9.906], [3.358, 4.165, 8.816], [4.925, 0.256, 5.977], [8.77, 8.425, 10.68], [9.61, 0.079, 6.404], [5.833, 0.377, 8.444], [3.158, 1.539, 11.688], [0.012, 7.313, 9.096], [5.95, 8.423, 5.648], [5.747, 9.278, 8.714], [8.026, 2.832, 10.2], [1.877, 2.467, 11.968], [7.364, 8.308, 6.492], [5.277, 1.912, 14.049], [2.105, 6.207, 8.063], [7.737, 4.658, 12.417], [8.967, 1.576, 6.226], [8.763, 2.185, 14.069], [4.511, 8.769, 7.769], [5.675, 8.969, 10.284], [7.072, 8.589, 8.075], [4.584, 9.181, 6.175], [7.637, 1.845, 11.435], [2.777, 10.488, 11.971], [1.116, 0.447, 8.525], [4.302, 1.839, 12.783], [8.209, 4.13, 6.916], [3.106, 8.949, 5.497], [6.722, 8.749, 12.795], [10.355, 4.501, 13.065], [6.847, 3.983, 10.097], [6.456, 6.28, 14.123], [8.014, 2.541, 7.148], [8.266, 6.064, 8.817], [9.307, 8.951, 12.173], [0.682, 6.831, 7.691], [0.907, 7.991, 6.613], [0.403, 9.199, 12.208], [6.019, 8.02, 11.549], [1.533, 2.036, 8.51], [7.971, 1.269, 12.931], [8.243, 2.182, 8.72], [1.602, 5.082, 10.504], [2.145, 10.183, 7.532], [6.48, 2.259, 6.74], [1.644, 9.57, 11.292], [10.131, 0.107, 7.962], [10.202, 5.732, 7.036], [6.559, 1.001, 13.69], [7.892, 6.78, 6.323], [8.597, 5.654, 7.267], [3.987, 2.076, 7.55], [8.492, 9.428, 6.084], [9.545, 6.075, 11.156], [8.712, 7.107, 17.285], [3.831, 6.351, 10.128], [9.406, 3.531, 10.729], [5.31, 1.259, 7.181], [0.48, 10.253, 5.526], [3.59, 1.857, 10.145], [3.064, 2.584, 8.748], [1.142, 10.364, 10.0], [2.833, 6.093, 12.701], [2.675, 5.5, 9.383], [3.333, 7.072, 11.495], [9.262, 4.683, 11.89], [7.357, 6.172, 17.242], [5.19, 5.576, 18.753], [1.867, 9.374, 22.69], [7.141, 8.067, 20.721], [7.086, 9.531, 19.238], [1.737, 1.778, 15.642], [8.866, 9.374, 22.688], [1.778, 7.07, 20.42], [3.5, 4.257, 19.227], [3.618, 9.048, 24.502], [4.821, 5.291, 15.962], [0.252, 5.511, 20.739], [0.14, 0.78, 20.728], [1.863, 1.402, 22.488], [1.632, 7.429, 17.055], [1.982, 5.796, 18.688], [3.606, 5.521, 20.848], [5.366, 4.123, 22.688], [6.889, 5.4, 20.814], [8.867, 4.126, 22.692], [5.401, 6.824, 20.406], [7.057, 0.256, 20.894], [3.616, 1.355, 24.442], [0.116, 6.608, 24.453], [3.618, 10.487, 22.972], [9.165, 3.158, 19.087], [7.117, 6.606, 24.448], [1.868, 4.126, 22.686], [3.547, 0.211, 20.727], [3.293, 3.606, 17.226], [5.567, 8.158, 18.731], [5.355, 1.613, 20.307], [0.119, 3.796, 24.501], [8.529, 8.159, 18.542], [5.366, 7.902, 24.078], [0.116, 10.489, 22.972], [5.257, 3.306, 16.517], [7.115, 3.796, 24.503], [7.07, 2.756, 20.471], [0.116, 9.05, 24.501], [8.864, 1.402, 22.491], [1.513, 3.275, 19.362], [7.212, 4.234, 19.108], [1.783, 8.457, 18.871], [4.795, 1.6, 15.584], [8.784, 1.534, 20.279], [0.073, 4.689, 18.81], [8.866, 7.902, 24.079], [8.868, 6.654, 22.494], [3.618, 6.606, 24.45], [5.366, 2.651, 24.078], [5.364, 1.401, 22.492], [0.116, 1.356, 24.444], [1.964, 1.517, 20.321], [7.115, 9.048, 24.502], [10.256, 6.518, 17.517], [5.364, 6.649, 22.494], [0.082, 8.093, 20.767], [8.867, 2.651, 24.077], [1.866, 7.903, 24.082], [8.4, 0.409, 18.766], [5.336, 3.076, 18.659], [0.117, 5.241, 22.979], [5.368, 9.373, 22.686], [3.618, 5.24, 22.977], [7.117, 1.355, 24.449], [8.946, 7.115, 20.477], [7.117, 5.238, 22.976], [1.865, 6.654, 22.497], [1.867, 2.651, 24.074], [7.118, 10.489, 22.975], [3.616, 3.797, 24.502], [2.888, 4.015, 14.088], [10.478, 3.866, 16.635], [7.385, 7.822, 14.395], [5.656, 3.497, 14.369], [7.307, 3.296, 16.917], [4.609, 7.655, 12.28], [8.989, 2.652, 15.999], [6.177, 8.419, 15.775], [9.837, 1.015, 16.716], [1.937, 5.944, 15.797], [3.681, 9.296, 18.926], [5.434, 6.979, 16.96], [1.929, 3.979, 15.847], [8.768, 5.567, 19.197], [1.687, 4.358, 12.355], [1.13, 0.501, 16.774], [3.614, 7.99, 17.164], [9.009, 7.857, 13.31], [1.237, 9.254, 16.184], [3.673, 2.753, 20.574], [8.747, 7.79, 15.827], [5.364, 0.184, 18.856], [4.616, 5.275, 13.836], [3.685, 8.036, 20.498], [2.186, 0.593, 18.396]]}, "structure_after_r2SCAN": {"cell_angstrom": [10.5, 10.5, 30.0], "elements": "Si O O O O Si Si O O O Si O Si O O Si Si O Si Si O O O O O O O Si O O Si O O O O O O O Si O Si Si O O Si O Si O O O O Si O O O O Si O O O Si O O Si O O Si O O Si Si Si O O O O Hf O O Hf Hf O O O O O Hf O O O O O Hf O O O Hf O O O O O O Hf O O Hf Hf Hf O O O O O Hf O O Hf Hf Hf O O Hf O O Hf O O O O Hf Hf O O Hf O Hf O Hf Hf O Hf Hf O O O Ta O O O Zr O O O Zr Zr Zr O Zr Ta O O O O O O Zr O O", "tags": "1111101001001000110101010100110100111100100110101001001000011110010110111121112112111211121211222122111121221212211111122222212121221122221222221111111111111111111111111", "positions_angstrom": [[6.45, 4.968, 11.298], [6.506, 6.58, 10.992], [2.073, 8.059, 11.008], [8.582, 10.369, 12.681], [5.024, 4.6, 11.917], [1.683, 9.349, 6.22], [9.155, 6.971, 9.913], [3.358, 4.165, 8.816], [4.925, 0.256, 5.977], [8.718, 8.367, 10.704], [9.61, 0.079, 6.404], [5.833, 0.377, 8.444], [3.034, 1.447, 11.607], [0.012, 7.313, 9.096], [5.95, 8.423, 5.648], [5.747, 9.278, 8.714], [7.966, 2.796, 10.203], [1.728, 2.361, 11.823], [7.364, 8.308, 6.492], [5.039, 1.799, 14.012], [2.105, 6.207, 8.063], [7.633, 4.672, 12.404], [8.967, 1.576, 6.226], [8.455, 2.177, 14.088], [4.511, 8.769, 7.769], [5.597, 8.97, 10.267], [7.072, 8.589, 8.075], [4.584, 9.181, 6.175], [7.495, 1.811, 11.423], [2.685, 10.4, 11.951], [1.116, 0.447, 8.525], [4.151, 1.819, 12.695], [8.209, 4.13, 6.916], [3.106, 8.949, 5.497], [6.558, 8.752, 12.726], [10.264, 4.424, 13.106], [6.824, 3.973, 10.062], [6.216, 6.216, 14.01], [8.014, 2.541, 7.148], [8.266, 6.064, 8.817], [9.153, 8.906, 12.229], [0.682, 6.831, 7.691], [0.907, 7.991, 6.613], [0.241, 9.24, 12.258], [5.85, 7.985, 11.507], [1.533, 2.036, 8.51], [7.759, 1.217, 12.925], [8.243, 2.182, 8.72], [1.56, 5.055, 10.447], [2.145, 10.183, 7.532], [6.48, 2.259, 6.74], [1.49, 9.523, 11.313], [10.131, 0.107, 7.962], [10.202, 5.732, 7.036], [6.341, 0.908, 13.682], [7.892, 6.78, 6.323], [8.597, 5.654, 7.267], [3.987, 2.076, 7.55], [8.492, 9.428, 6.084], [9.527, 6.023, 11.167], [8.155, 7.208, 17.167], [3.768, 6.397, 10.141], [9.333, 3.473, 10.803], [5.31, 1.259, 7.181], [0.48, 10.253, 5.526], [3.568, 1.794, 10.112], [3.064, 2.584, 8.748], [1.09, 10.328, 9.991], [2.74, 5.974, 12.655], [2.675, 5.5, 9.383], [3.179, 7.043, 11.506], [9.166, 4.658, 11.927], [6.811, 6.326, 16.923], [4.62, 5.471, 18.585], [1.15, 9.319, 22.518], [6.432, 7.997, 20.578], [6.388, 9.473, 19.095], [1.157, 1.724, 15.434], [8.149, 9.319, 22.517], [1.067, 7.012, 20.237], [2.798, 4.18, 19.054], [2.9, 8.993, 24.331], [4.379, 5.234, 15.819], [-0.481, 5.446, 20.556], [-0.57, 0.701, 20.548], [1.146, 1.346, 22.317], [1.019, 7.383, 16.833], [1.314, 5.721, 18.533], [2.933, 5.438, 20.662], [4.649, 4.067, 22.517], [6.258, 5.366, 20.675], [8.15, 4.071, 22.52], [4.727, 6.749, 20.232], [6.362, 0.184, 20.731], [2.899, 1.3, 24.271], [-0.602, 6.552, 24.282], [2.901, 10.432, 22.8], [8.517, 3.084, 18.972], [6.4, 6.551, 24.276], [1.15, 4.071, 22.515], [2.836, 0.136, 20.572], [2.653, 3.615, 17.007], [4.916, 8.082, 18.559], [4.637, 1.535, 20.152], [-0.598, 3.741, 24.33], [7.906, 8.156, 18.481], [4.649, 7.846, 23.907], [-0.602, 10.434, 22.801], [4.645, 3.232, 16.427], [6.398, 3.741, 24.332], [6.366, 2.681, 20.344], [-0.602, 8.994, 24.33], [8.147, 1.347, 22.32], [0.836, 3.199, 19.176], [6.521, 4.135, 18.992], [1.099, 8.388, 18.674], [4.4, 1.486, 15.482], [8.082, 1.461, 20.107], [-0.602, 4.632, 18.617], [8.149, 7.847, 23.908], [8.15, 6.598, 22.323], [2.901, 6.551, 24.279], [4.649, 2.595, 23.906], [4.647, 1.346, 22.32], [-0.601, 1.301, 24.273], [1.258, 1.436, 20.138], [6.398, 8.992, 24.331], [9.642, 6.52, 17.386], [4.647, 6.594, 22.323], [-0.63, 8.0, 20.585], [8.149, 2.596, 23.906], [1.148, 7.848, 23.911], [7.597, 0.43, 18.551], [4.626, 2.964, 18.526], [-0.6, 5.186, 22.808], [4.65, 9.317, 22.515], [2.9, 5.184, 22.806], [6.4, 1.3, 24.278], [8.231, 6.999, 20.305], [6.4, 5.183, 22.805], [1.148, 6.598, 22.326], [1.15, 2.596, 23.903], [6.401, 10.434, 22.804], [2.899, 3.742, 24.331], [2.625, 3.913, 14.03], [9.866, 3.806, 16.542], [7.044, 7.818, 14.341], [5.41, 3.377, 14.363], [6.677, 3.307, 16.922], [4.434, 7.693, 12.251], [8.392, 2.569, 16.045], [5.597, 8.373, 15.515], [9.304, 0.923, 16.687], [1.285, 5.868, 15.607], [3.003, 9.212, 18.759], [4.862, 6.98, 16.752], [1.317, 3.92, 15.573], [8.049, 5.5, 18.933], [1.547, 4.244, 12.25], [0.584, 0.426, 16.562], [2.987, 7.91, 17.004], [8.78, 7.803, 13.343], [0.695, 9.191, 15.934], [2.956, 2.673, 20.407], [8.29, 8.112, 15.831], [4.653, 0.1, 18.712], [4.448, 5.127, 13.732], [3.0, 7.949, 20.314], [1.575, 0.523, 18.217]]}, "run_times": ["melt and quench of 2 cells with the learned potential PET-MAD, 64 runs (169 atoms): 3,575 to 5,745 s each on 4 vCPUs (AMD EPYC).", "r²SCAN relaxation, 128 runs (169 atoms): 101 to 1,097 s each on 16 vCPUs (AMD EPYC, Intel Xeon).", "HSE06 single point, 4 runs (169 atoms): 649 to 826 s each on 16 vCPUs (AMD EPYC, Intel Xeon)."]}